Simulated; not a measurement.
{"formula": "Ga(IO3)3", "space_group": "P6_3", "property": "electronic permittivity and Born charges", "method": {"name": "HSE06 perturbation theory, with the ions held, on the structure from r²SCAN", "program": "dft", "known_error": "In our tests of HSE06 on 19 crystals without moments, the electronic permittivity was typically 2% from the measured one, and at worst 35% too low."}, "notes": ["The indices and the reflectance, at normal incidence, hold well below the gap and above the vibrations, and the polarisability is by Clausius and Mossotti's relation. A single permittivity is a mean over directions, and the single index and the reflectance follow from the mean electronic permittivity. The principal indices are listed lowest first, and the birefringence is their spread.", "Tensors have x along a and y in the plane of a and b, and a Born tensor is that of the atom at its site's listed position, with a row for each direction of the field. An element's sites are numbered in the structure's order.", "The structure's stability wasn't tested in HSE06.", "The values leave out spin–orbit coupling.", "The remaining notes are on the crystal's structure and ground state.", "The gap in r²SCAN is typically 20 to 30% too narrow, by our tests."], "structure": {"cell": {"a": 9.128, "c": 5.308}, "sites": [["Ga", "2b", "1/3", "2/3", 0], ["I", "6c", 0.0226, 0.3364, 0.642], ["O", "6c", 0.0482, 0.2207, 0.8928], ["O", "6c", 0.127, 0.5498, 0.7894], ["O", "6c", 0.1915, 0.7128, 0.2283]], "relaxed_in": "r²SCAN", "starting_structure": "a measured one from the Crystallography Open Database"}, "values": {"electronic_permittivity": 3.63, "refractive_index": 1.9, "principal_refractive_indices": [1.834, 1.939, 1.939], "birefringence": 0.105, "reflectance_below_the_gap": 0.097, "electronic_polarisability_Å3_per_formula_unit": 21.4, "electronic_permittivity_tensor": [[3.76, 0, 0], [0, 3.76, 0], [0, 0, 3.36]], "born_charges_e": [{"site": "Ga", "mean": 3.8, "tensor": [[4.09, -0.79, 0], [0.79, 4.09, 0], [0, 0, 3.2]]}, {"site": "I", "mean": 3.79, "tensor": [[3.83, 0.33, 0.65], [0.01, 4.09, 0.39], [0.56, 0.71, 3.44]]}, {"site": "O1", "mean": -1.5, "tensor": [[-1.83, 0.17, -1.1], [-0.03, -1.05, 0.51], [-0.52, 0.13, -1.6]]}, {"site": "O2", "mean": -1.84, "tensor": [[-1.39, -0.3, -0.27], [-0.12, -2.53, -1.21], [0.02, -0.78, -1.61]]}, {"site": "O3", "mean": -1.71, "tensor": [[-2.59, -0.14, 0.07], [-0.33, -1.25, -0.28], [0.52, -0.09, -1.3]]}]}, "ground_state": {"method": "r²SCAN", "program": "dft", "energy_above_hull_meV_per_atom": 0, "magnetic_order": "none"}, "run_times": {"this_property": ["HSE06 single point (26 atoms, 12 k-points): 22 s on 16 vCPUs (AMD EPYC).", "HSE06 DFPT permittivity and Born charges with their ground state (26 atoms, 12 k-points, further k-points of its own for the field's response): 89 s on 16 vCPUs (AMD EPYC).", "Together these used 30 vCPU-minutes."]}}